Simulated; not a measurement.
{"formula": "Pb3ZrTi2O9", "space_group": "Pmm2", "property": "shifts of the vibrations at Γ with pressure", "method": {"name": "harmonic modes at Γ, from force constants by perturbation theory in r²SCAN, in cells with 2% less and more volume, with the shape and atoms relaxed", "program": "The DFT code, with our own scripts for the modes and their slopes", "known_error": "In our tests on 14 insulators without moments, half of 62 measured slopes, all under 10 cm⁻¹ per GPa, were met within 0.4, and nine in ten within 1.1."}, "notes": ["A Grüneisen parameter is −d ln ν/d ln V, and a slope is that times the frequency over the bulk modulus, both at zero pressure and 0 K.", "Under 50 cm⁻¹ neither a Grüneisen parameter nor a slope counts as a value, since a small error in the forces can change them much.", "In our tests, two codes' Grüneisen parameters differed by up to 0.15 for lines above 170 cm⁻¹, and mostly by up to 0.4 for those from 90 to 150, and none under 90 was compared. For a line near 90 cm⁻¹ that pressure softens fast, they were −5.9 and −4.4.", "Polar modes are taken at their transverse frequencies.", "The vibrations are calculated without spin–orbit coupling, which can shift them with such heavy atoms.", "The remaining notes are on the crystal's structure and ground state.", "The gap in r²SCAN is typically 20 to 30% too narrow, by our tests."], "caution": "Some of these results are doubtful; see the notes after them.", "structure": {"cell": {"a": 3.965, "b": 11.792, "c": 4.367}, "sites": [["Pb", "1a", 0, 0, 0], ["Pb", "2g", 0, 0.3251, 0.0011], ["Zr", "1d", 0.5, 0.5, 0.5586], ["Ti", "2h", 0.5, 0.1622, 0.5511], ["O", "1b", 0, 0.5, 0.6613], ["O", "1c", 0.5, 0, 0.6529], ["O", "1d", 0.5, 0.5, 0.1114], ["O", "2g", 0, 0.1625, 0.6438], ["O", "2h", 0.5, 0.163, 0.1517], ["O", "2h", 0.5, 0.3231, 0.6486]], "relaxed_in": "r²SCAN", "starting_structure": "a calculated one from the Materials Project"}, "values": {"highest_mode_slope_cm-1_per_GPa": -6.3, "highest_mode_gruneisen_parameter": -0.61, "least_gruneisen_parameter_of_modes_from_50_cm-1": null, "modes": [{"frequency_cm-1": 43, "symmetry": "A2", "allowed_in": "Raman", "gruneisen_parameter": null, "slope_cm-1_per_GPa": null, "kinetic_energy_and_motion": "Pb 97%"}, {"frequency_cm-1": 47, "symmetry": "B1", "allowed_in": "Raman and infrared", "gruneisen_parameter": null, "slope_cm-1_per_GPa": null, "kinetic_energy_and_motion": "Pb 94%"}, {"frequency_cm-1": 64, "symmetry": "A1", "allowed_in": "Raman and infrared", "gruneisen_parameter": 0.6, "slope_cm-1_per_GPa": 0.6, "kinetic_energy_and_motion": "Pb 87%"}, {"frequency_cm-1": 65, "symmetry": "B2", "allowed_in": "Raman and infrared", "gruneisen_parameter": -0.5, "slope_cm-1_per_GPa": -0.5, "kinetic_energy_and_motion": "Pb 67%, O 21%"}, {"frequency_cm-1": 68, "symmetry": "B1", "allowed_in": "Raman and infrared", "gruneisen_parameter": -3.5, "slope_cm-1_per_GPa": -3.3, "kinetic_energy_and_motion": "O 42%, Pb 34%, Zr 23%"}, {"frequency_cm-1": 68, "symmetry": "B2", "allowed_in": "Raman and infrared", "gruneisen_parameter": -1.9, "slope_cm-1_per_GPa": -1.8, "kinetic_energy_and_motion": "Pb 57%, O 30%"}, {"frequency_cm-1": 90, "symmetry": "A1", "allowed_in": "Raman and infrared", "gruneisen_parameter": 1.0, "slope_cm-1_per_GPa": 1.2, "kinetic_energy_and_motion": "Pb 89%"}, {"frequency_cm-1": 94, "symmetry": "B2", "allowed_in": "Raman and infrared", "gruneisen_parameter": 1.2, "slope_cm-1_per_GPa": 1.6, "kinetic_energy_and_motion": "Pb 88%"}, {"frequency_cm-1": 119, "symmetry": "B1", "allowed_in": "Raman and infrared", "gruneisen_parameter": 0.6, "slope_cm-1_per_GPa": 1.1, "kinetic_energy_and_motion": "Ti 42%, O 28%, Zr 25%"}, {"frequency_cm-1": 121, "symmetry": "A2", "allowed_in": "Raman", "gruneisen_parameter": 0.7, "slope_cm-1_per_GPa": 1.1, "kinetic_energy_and_motion": "Ti 77%, O 21%"}, {"frequency_cm-1": 144, "symmetry": "A1", "allowed_in": "Raman and infrared", "gruneisen_parameter": -0.6, "slope_cm-1_per_GPa": -1.2, "kinetic_energy_and_motion": "Zr 51%, Pb 26%, O 22%"}, {"frequency_cm-1": 154, "symmetry": "B2", "allowed_in": "Raman and infrared", "gruneisen_parameter": -1.4, "slope_cm-1_per_GPa": -3.0, "kinetic_energy_and_motion": "O 64%, Ti 26%"}, {"frequency_cm-1": 168, "symmetry": "A1", "allowed_in": "Raman and infrared", "gruneisen_parameter": -0.8, "slope_cm-1_per_GPa": -1.8, "kinetic_energy_and_motion": "O 41%, Ti 32%, Pb 27%"}, {"frequency_cm-1": 178, "symmetry": "B1", "allowed_in": "Raman and infrared", "gruneisen_parameter": -2.97, "slope_cm-1_per_GPa": -7.4, "kinetic_energy_and_motion": "O 52%, Ti 36%; stretches Ti–O"}, {"frequency_cm-1": 196, "symmetry": "B2", "allowed_in": "Raman and infrared", "gruneisen_parameter": -2.46, "slope_cm-1_per_GPa": -6.8, "kinetic_energy_and_motion": "O 63%, Zr 21%"}, {"frequency_cm-1": 213, "symmetry": "B2", "allowed_in": "Raman and infrared", "gruneisen_parameter": -1.04, "slope_cm-1_per_GPa": -3.1, "kinetic_energy_and_motion": "O 52%, Zr 41%"}, {"frequency_cm-1": 221, "symmetry": "A2", "allowed_in": "Raman", "gruneisen_parameter": -2.16, "slope_cm-1_per_GPa": -6.7, "kinetic_energy_and_motion": "O 82%, Ti 17%; stretches Ti–O"}, {"frequency_cm-1": 235, "symmetry": "B2", "allowed_in": "Raman and infrared", "gruneisen_parameter": -0.31, "slope_cm-1_per_GPa": -1.0, "kinetic_energy_and_motion": "O 54%, Ti 41%"}, {"frequency_cm-1": 241, "symmetry": "A1", "allowed_in": "Raman and infrared", "gruneisen_parameter": 1.49, "slope_cm-1_per_GPa": 5.0, "kinetic_energy_and_motion": "O 64%, Ti 31%"}, {"frequency_cm-1": 253, "symmetry": "B1", "allowed_in": "Raman and infrared", "gruneisen_parameter": null, "slope_cm-1_per_GPa": null, "kinetic_energy_and_motion": "O 78%, Zr 21%"}, {"frequency_cm-1": 269, "symmetry": "B1", "allowed_in": "Raman and infrared", "gruneisen_parameter": 0.19, "slope_cm-1_per_GPa": 0.7, "kinetic_energy_and_motion": "O 89%"}, {"frequency_cm-1": 285, "symmetry": "A1", "allowed_in": "Raman and infrared", "gruneisen_parameter": -0.27, "slope_cm-1_per_GPa": -1.1, "kinetic_energy_and_motion": "O 95%"}, {"frequency_cm-1": 286, "symmetry": "A2", "allowed_in": "Raman", "gruneisen_parameter": 0.01, "slope_cm-1_per_GPa": 0.1, "kinetic_energy_and_motion": "O 97%"}, {"frequency_cm-1": 287, "symmetry": "B2", "allowed_in": "Raman and infrared", "gruneisen_parameter": 0.89, "slope_cm-1_per_GPa": 3.6, "kinetic_energy_and_motion": "O 92%"}, {"frequency_cm-1": 289, "symmetry": "A1", "allowed_in": "Raman and infrared", "gruneisen_parameter": -0.11, "slope_cm-1_per_GPa": -0.5, "kinetic_energy_and_motion": "O 89%"}, {"frequency_cm-1": 295, "symmetry": "B2", "allowed_in": "Raman and infrared", "gruneisen_parameter": 0.02, "slope_cm-1_per_GPa": 0.1, "kinetic_energy_and_motion": "O 96%"}, {"frequency_cm-1": 303, "symmetry": "A1", "allowed_in": "Raman and infrared", "gruneisen_parameter": -0.59, "slope_cm-1_per_GPa": -2.5, "kinetic_energy_and_motion": "O 89%"}, {"frequency_cm-1": 317, "symmetry": "A1", "allowed_in": "Raman and infrared", "gruneisen_parameter": -0.94, "slope_cm-1_per_GPa": -4.2, "kinetic_energy_and_motion": "O 81%"}, {"frequency_cm-1": 319, "symmetry": "B1", "allowed_in": "Raman and infrared", "gruneisen_parameter": -0.65, "slope_cm-1_per_GPa": -2.9, "kinetic_energy_and_motion": "O 99%"}, {"frequency_cm-1": 364, "symmetry": "B2", "allowed_in": "Raman and infrared", "gruneisen_parameter": -0.33, "slope_cm-1_per_GPa": -1.7, "kinetic_energy_and_motion": "O 71%, Ti 29%"}, {"frequency_cm-1": 383, "symmetry": "A1", "allowed_in": "Raman and infrared", "gruneisen_parameter": -0.81, "slope_cm-1_per_GPa": -4.4, "kinetic_energy_and_motion": "O 67%, Ti 32%"}, {"frequency_cm-1": 433, "symmetry": "A2", "allowed_in": "Raman", "gruneisen_parameter": 0.58, "slope_cm-1_per_GPa": 3.6, "kinetic_energy_and_motion": "O 100%; stretches Ti–O"}, {"frequency_cm-1": 447, "symmetry": "B2", "allowed_in": "Raman and infrared", "gruneisen_parameter": 0.19, "slope_cm-1_per_GPa": 1.2, "kinetic_energy_and_motion": "O 69%, Ti 21%"}, {"frequency_cm-1": 458, "symmetry": "B1", "allowed_in": "Raman and infrared", "gruneisen_parameter": 0.31, "slope_cm-1_per_GPa": 2.0, "kinetic_energy_and_motion": "O 100%; stretches Ti–O"}, {"frequency_cm-1": 486, "symmetry": "A1", "allowed_in": "Raman and infrared", "gruneisen_parameter": 0.45, "slope_cm-1_per_GPa": 3.0, "kinetic_energy_and_motion": "O 64%, Ti 36%"}, {"frequency_cm-1": 523, "symmetry": "B2", "allowed_in": "Raman and infrared", "gruneisen_parameter": 0.65, "slope_cm-1_per_GPa": 4.8, "kinetic_energy_and_motion": "O 93%; stretches Ti–O"}, {"frequency_cm-1": 566, "symmetry": "A1", "allowed_in": "Raman and infrared", "gruneisen_parameter": null, "slope_cm-1_per_GPa": null, "kinetic_energy_and_motion": "O 93%"}, {"frequency_cm-1": 615, "symmetry": "B1", "allowed_in": "Raman and infrared", "gruneisen_parameter": 1.12, "slope_cm-1_per_GPa": 9.7, "kinetic_energy_and_motion": "O 93%"}, {"frequency_cm-1": 659, "symmetry": "B2", "allowed_in": "Raman and infrared", "gruneisen_parameter": 0.25, "slope_cm-1_per_GPa": 2.3, "kinetic_energy_and_motion": "O 84%; stretches Ti–O"}, {"frequency_cm-1": 690, "symmetry": "A1", "allowed_in": "Raman and infrared", "gruneisen_parameter": -0.01, "slope_cm-1_per_GPa": -0.1, "kinetic_energy_and_motion": "O 83%, Ti 17%; stretches Ti–O"}, {"frequency_cm-1": 732, "symmetry": "B2", "allowed_in": "Raman and infrared", "gruneisen_parameter": -0.74, "slope_cm-1_per_GPa": -7.6, "kinetic_energy_and_motion": "O 88%; stretches Ti–O"}, {"frequency_cm-1": 734, "symmetry": "A1", "allowed_in": "Raman and infrared", "gruneisen_parameter": -0.61, "slope_cm-1_per_GPa": -6.3, "kinetic_energy_and_motion": "O 85%; stretches Ti–O"}], "bulk_modulus_GPa": 71, "percent_change_of_axes_for_1_percent_of_volume": {"a": -0.04, "b": -0.03, "c": 1.07}}, "ground_state": {"method": "r²SCAN", "program": "dft", "energy_above_hull_meV_per_atom": 23, "magnetic_order": "none"}, "notes_on_the_results": {"notes": ["The lines at 253 and 566 cm⁻¹ move too unevenly on the two sides to have a single slope. Squeezing and stretching give Grüneisen parameters of −0.71 and 0.26 at 253 cm⁻¹; 0.75 and −0.30 at 566 cm⁻¹. Any other figure for such a line is the mean of the two sides', and counts as no value.", "In its harmonic spectrum, by frozen waves, a mode at Γ or on the zone's boundary is too soft, beside the calculation's noise, to be sure of its frequency or that it's real."]}, "run_times": {"this_property": ["r²SCAN relaxation in a fixed cell, 5 runs (15 atoms, 196 k-points): from 74 s (5 steps) to 1.8 min (6 steps) on 4 vCPUs (Intel Xeon 6975P-C), summing to 7.3 min.", "r²SCAN relaxation in a fixed cell, 3 runs (15 atoms, 196 k-points): from 17 s (5 steps) to 27 s (7 steps) on 16 vCPUs (AMD EPYC), summing to 63 s.", "r²SCAN DFPT Γ-point phonons with their ground state, 3 runs (15 atoms, 72 k-points): 37 to 42 s each on 16 vCPUs (AMD EPYC), summing to 2.0 min.", "Together these used 78 vCPU-minutes."]}}